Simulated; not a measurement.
{"formula": "C13H13FO4", "space_group": "P2_1", "property": "spin–orbit splittings at the band edges", "method": {"name": "r²SCAN with spin–orbit coupling", "program": "dft", "known_error": "In our tests on 11 semiconductors with no atom heavier than tellurium, r²SCAN's split-off energies were typically 5% under the measured ones (in Carrier and Wei, arXiv:cond-mat/0403409), while its gaps are usually too narrow, and its spin splittings have had only one test against measurement (Sakano et al., arXiv:1205.3005)."}, "notes": ["The bands, and so the gap, were made self-consistent with spin–orbit coupling, with no atom moved.", "Coordinates of k are in the reciprocal axes of the conventional cell.", "The remaining notes are on the crystal's structure and ground state.", "In a crystal of molecules, the gap in r²SCAN+rVV10 was typically 35 to 45% narrower than by G₀W₀ in our tests."], "values": {"r²SCAN_gap_without_the_coupling_eV": 4.52, "r²SCAN_gap_with_the_coupling_eV": 4.52, "valence_top_at": "Γ", "conduction_bottom_at": "zone-boundary point k = (0, 0, 0.5)", "valence_spin_splitting_meV": 0, "valence_spin_splitting_coefficient_α_eV_Å": "under 0.05", "conduction_spin_splitting_meV": 0, "conduction_spin_splitting_coefficient_α_eV_Å": "under 0.05"}, "structure": {"cell": {"a": 6.086, "b": 10.53, "c": 8.704, "beta": 106.78}, "sites": [["C", "2a", 0.0256, 0, 0.2032], ["C", "2a", 0.023, 0.6995, 0.4383], ["C", "2a", 0.0298, 0.5552, 0.2137], ["C", "2a", 0.0439, 0.9805, 0.0348], ["C", "2a", 0.1192, 0.7932, 0.5504], ["C", "2a", 0.139, 0.656, 0.3324], ["C", "2a", 0.1482, 0.3974, 0.071], ["C", "2a", 0.221, 0.5043, 0.7891], ["C", "2a", 0.3334, 0.8428, 0.5567], ["C", "2a", 0.355, 0.7051, 0.3396], ["C", "2a", 0.371, 0.4115, 0.024], ["C", "2a", 0.3718, 0.6029, 0.8985], ["C", "2a", 0.4515, 0.7981, 0.4522], ["H", "2a", 0.0258, 0.8264, 0.6316], ["H", "2a", 0.1116, 0.9212, 0.2779], ["H", "2a", 0.1019, 0.2969, 0.0659], ["H", "2a", 0.1337, 0.0245, 0.768], ["H", "2a", 0.1432, 0.1596, 0.5665], ["H", "2a", 0.2132, 0.9412, 0.0404], ["H", "2a", 0.2265, 0.5095, 0.6652], ["H", "2a", 0.2736, 0.6854, 0.9168], ["H", "2a", 0.3813, 0.3369, 0.5413], ["H", "2a", 0.4106, 0.9171, 0.6412], ["H", "2a", 0.4443, 0.6704, 0.2568], ["H", "2a", 0.5023, 0.3457, 0.0907], ["H", "2a", 0.5153, 0.6319, 0.8547], ["O", "2a", 0.0128, 0.0967, 0.9465], ["O", "2a", 0.1768, 0.4466, 0.2283], ["O", "2a", 0.3239, 0.3867, 0.858], ["O", "2a", 0.4609, 0.5362, 0.0476], ["F", "2a", 0.1422, 0.1114, 0.2666]], "relaxed_in": "r²SCAN+rVV10", "starting_structure": "a measured one from the Crystallography Open Database"}, "ground_state": {"method": "r²SCAN+rVV10", "program": "dft", "energy_above_hull_meV_per_atom": 269, "magnetic_order": "none"}, "notes_on_the_results": {"notes": ["Without the coupling, neither edge is a threefold level that lies clear of the other bands, so no split-off energy is given.", "Spins at the valence edge: the band's two branches lie within 1 meV of each other. Near Γ they have no splitting that is linear in k, or one with a coefficient under 0.05 eV Å.", "Spins at the conduction edge: the band's two branches lie within 1 meV of each other. Near the zone-boundary point k = (0, 0, 0.5) they have no splitting that is linear in k, or one with a coefficient under 0.05 eV Å.", "The remaining notes are on the crystal's structure and ground state.", "Its volume ends 5% smaller than in the measured structure from which it began. The calculation leaves out thermal and zero-point expansion."]}, "run_times": {"this_property": ["r²SCAN single point, 2 runs (62 atoms): 12 s (20 k-points) and 41 s (72 k-points) on 16 vCPUs (Intel Xeon).", "r²SCAN single point with band energies, 2 runs (62 atoms, 20 k-points): 31 s (bands at 27 k-points) and 42 s (bands at 58 k-points) on 16 vCPUs (Intel Xeon).", "r²SCAN+SOC single point with band energies (62 atoms, 20 k-points, with a search for the band edges over many further k-points): 3.4 min on 16 vCPUs (Intel Xeon).", "Together these used 88 vCPU-minutes."]}}